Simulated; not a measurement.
{"formula": "NaCu(CO3)2", "space_group": "R-3", "property": "refractive index and optical absorption", "method": {"name": "r²SCAN by independent particles, moved to HSE06's gap, without excitons, local fields, phonons or spin–orbit coupling", "program": "dft", "known_error": "We have no test on magnets, and in our tests on 54 other crystals with direct gaps over 1.2 eV, it missed the refractive index measured below the gap by 3% on average."}, "notes": ["In a magnet one shift for all transitions is crude, and those within an ion's own shell, which colour many such crystals, are missing. Local fields, which are strong in a molecule or a molecular ion, would lower the index most along its bonds, and can halve the birefringence, though they hardly changed a carbonate's.", "The onsets share the error of HSE06's gap. In our tests on nine magnetic oxides of copper, HSE06's gap was always wider than the measured one, by 1.4 eV on average.", "Coordinates of k are in the reciprocal axes of the conventional cell.", "The remaining notes are on the crystal's structure and ground state.", "r²SCAN can choose the wrong magnetic order, or give one to a crystal that really has none."], "caution": "The crystal's structure or ground state is in some doubt; see the notes after the results.", "values": {"refractive_index_at_long_wavelengths": 2.29, "electronic_permittivity": 5.23, "refractive_index_at_589_nm": 3.67, "refractive_index_at_589_nm_by_polarisation": {"across c": 4.17, "along c": 2.37}, "birefringence_at_long_wavelengths": 0.641, "birefringence_at_589_nm": 1.798, "abbe_number": null, "onset_of_direct_absorption_at_1_per_μm_eV": 2.16, "onset_above_band_gap_eV": 0.06, "onset_of_direct_absorption_at_10_per_μm_eV": 2.16, "direct_absorption_at_589_nm_per_μm": 0, "efficiency_of_an_ideal_solar_cell_0.5_μm_thick_by_direct_absorption_percent": 18.8}, "structure": {"cell": {"a": 4.672, "c": 16.036}, "sites": [["Na", "3a", 0, 0, 0], ["Cu", "3b", 0, 0, 0.5], ["C", "6c", 0, 0, 0.2365], ["O", "18f", 0.0276, 0.2871, 0.2385]], "relaxed_in": "r²SCAN", "starting_structure": "a calculated one from the Alexandria database"}, "ground_state": {"method": "r²SCAN", "program": "dft", "energy_above_hull_meV_per_atom": 0, "magnetic_order": "ferromagnetic", "kind_of_order_is_decided_in_this_method": false}, "notes_on_the_results": {"notes": ["Every transition is moved up by 0.96 eV, which makes the least direct gap 2.16 eV, as in HSE06. The band gap in HSE06 is 2.11 eV, and without phonons nothing is absorbed between the two.", "The transition across r²SCAN's least direct gap, at the zone-boundary point k = (0, 0.5, 1), is weak: its Kane energy 2|p|²/m is 0.42 eV, as a mean over polarisations (0.63 across c and 0.00 along c). The first transition at that point whose mean Kane energy is 1 eV or more lies 2.49 eV higher. But absorption is strong just above that gap, so the transition across the least direct gap doesn't describe the edge.", "Some polarisation reaches 1 per μm at 2.16 eV, and at 2.28 eV all of them do, a spread of 0.12 eV. By axis, it is first reached at 2.16 eV across c and 2.28 eV along c.", "Up to 9 eV, the mean ε₂, smoothed by 0.1 eV, has peaks of 11 at 2.3 eV, 11 at 2.7 eV and 2.0 at 4.4 eV.", "The mean index doesn't rise from 656 nm to 486, where it is 2.94 and 2.25, so it has no Abbe number.", "Sunlight (AM1.5G) offers 12.4 mA/cm² above the band gap of 2.11 eV, of which a film 500 nm thick on a mirror, with no reflection at its front, absorbs 11.3 by direct transitions. With only the radiative loss of a perfect absorber with that gap, a film's efficiency would be 18.8%.", "The remaining notes are on the crystal's structure and ground state.", "The magnetic order is undecided, since the lowest states are too close to rank with confidence.", "Without a U, the gap in r²SCAN of a compound with moments on an open d shell can be several times too narrow."]}, "run_times": {"this_property": ["HSE06 single point with band energies (10 atoms, 81 k-points, bands at 5 k-points, spin-polarised): 25 s on 16 vCPUs (Intel Xeon).", "r²SCAN single point with independent-particle optics (10 atoms, 8×8×8 k-mesh, 63 bands, k·p interpolation between the k-points, spin-polarised): 10 s on 16 vCPUs (AMD EPYC).", "r²SCAN single point with independent-particle optics (10 atoms, 8×8×8 k-mesh, 1 k-point for the optics, 13 empty bands, spin-polarised): 25 s on 16 vCPUs (Intel Xeon).", "Together these used 16 vCPU-minutes."]}}